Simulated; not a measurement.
{"step": "CH3N* → CH2N* + H*", "face": "Rh(111)", "about": "Part of a network of reactions for the thermal atomic layer deposition of Rh on itself. The slab was cut from the crystal at rev-vdW-DF2's lattice (a = 3.811 Å), and is 6.6 Å thick, with its lowest 50% of atoms held. In rev-vdW-DF2's tests of this slab with Cl, CO and an adatom, a finer k-mesh than the energies' moved an energy of adsorption by up to 0.01 eV (0.6%), a wider cell (where the site was the same) by 0.04 eV (2.1%), and more held layers by 0.06 eV (3.0%), where the percentages are of those energies' mean size. The clean slab has no moment in rev-vdW-DF2, but r²SCAN+rVV10 has a magnetic state that is 3 meV an atom lower, which isn't used.", "method": "Plane-wave PAW DFT in our DFT code. rev-vdW-DF2 made the structures and vibrations, from starts that learned potentials proposed, and r²SCAN+rVV10, optB88-vdW and RPBE are single points on those structures. optB88-vdW is close kin to rev-vdW-DF2, so their agreement shows little, and RPBE has no dispersion, so it binds large fragments too weakly. A star marks what is adsorbed. Each fragment is alone in its cell on a clean face, where a film that grows is crowded and rough. Energies are electronic, with no zero-point energy unless they say so. The slab is Rh64, with its lowest 32 atoms held, in a cell of 1.01 nm² by 22.5 Å, with a dipole correction. Its k-mesh is 2×2 shifted for structures and 3×3 shifted for energies, which are extrapolated from a Gaussian smearing of 0.2 eV. Each energy had a search for lower electronic states. rev-vdW-DF2's also tested for a magnet, and the other methods have spin only where it found one. Wavenumbers are with the slab held still, so by the reduced mass the stretch of a bond to one of its atoms is too low, by up to about half where that atom is much the lighter. Reactants and products are each at their lowest found, and apart, from runs that aren't among those timed here. Atoms count as bonded within 1.22 times the sum of their covalent radii plus 0.1 Å, and hollows of different stacking aren't told apart.", "search": "The learned potential PET-MAD began 18 scans and 40 guesses with the bonds half made, and refined the lowest, which it also tried at 24 other places. Another learned potential climbed from 32 copies of the lowest tops. DFT tried 1 of the lowest paths, and a lower one may exist. Moves between sites and conformers are taken to be faster than the step. One calculator jumped between all these structures, which is the likely cause of any warning on its trajectory's energy.", "known_errors": ["Against 15 barriers of small molecules on Ru, Rh, Ir and NiAl, derived from measurements (three are those of functionals that match molecular beams, one of them RPBE), the mean absolute error was 0.41 eV (46% of the mean size) in rev-vdW-DF2, 0.50 (55%) in r²SCAN+rVV10, 0.35 (39%) in optB88-vdW and 0.16 (18%) in RPBE. On average rev-vdW-DF2 put the 7 from the gas 0.56 eV (77%) too low, the 5 splittings on the surface 0.29 eV (31%) too low and the 3 recombinations 0.28 eV (22%) too high. In rev-vdW-DF2, 29 differences between them of over 0.2 eV (0.87 on average) were 58% off, and 86% had the right sign. So rev-vdW-DF2 missed our pass mark (0.2 eV and 25%, with differences under 50% off and 85% right in sign). RPBE met it. Trends between faces are barely tested. No measured case had a halogen, a precursor or a large ligand, or was on Mo or a silicide.", "A random 162 steps were searched again on PET-MAD alone, about three times as hard and from another seed. In rev-vdW-DF2 its top was over 0.1 eV lower (about 14% of a typical barrier) in 24, and that much higher in 11. Only 10 of the lower ones were converged saddles that lead to the products, and those were at most 0.5 eV lower.", "As a test of the program alone, VASP made r²SCAN+rVV10 single points on the same structures for 1099 steps of smaller fragments without spin. Its barriers differed from our DFT code's by a mean 0.004 eV (0.6% of their mean size), and by at most 0.03."], "outcome": "The top is a saddle that was converged on DFT's forces, with a negative curvature along its mode. DFT relaxations from its two sides gave the structures before and after it. Those could stop at 0.05 eV/Å, so either may be a shelf and no true minimum.", "top_above_the_reactants_eV": {"rev-vdW-DF2": 0.91, "r²SCAN+rVV10": 0.84, "optB88-vdW": 1.0, "RPBE": 1.09, "range": "0.25 eV, 26% of their mean size (0.16 eV without RPBE)"}, "reaction_energy_eV": {"rev-vdW-DF2": 0.17, "r²SCAN+rVV10": 0.06, "optB88-vdW": 0.25, "RPBE": 0.35, "range": "0.29 eV, 140% of their mean size (0.19 eV without RPBE)", "signs": "agree"}, "rates": {"about": "By transition-state theory, at kT/h over the highest in free energy of the top and the two sides, with no tunnelling, diffusion or count of equivalent paths. Where two fragments meet, a constant is per site, and is to be multiplied by both coverages. The adsorbate's atoms vibrate harmonically on a rigid slab, with imaginary modes and those under 50 cm⁻¹ raised to that, which understates the entropy of what is loosely bound.", "°C": [200, 300, 400], "forward": {"rev-vdW-DF2_zero_point_change_to_the_top_eV": -0.15, "rev-vdW-DF2_prefactor_over_the_top_at_300_°C_per_s": "3.7e+12", "log10_rate_constant_per_s": {"rev-vdW-DF2": [4.4, 5.9, 6.9], "r²SCAN+rVV10": [5.1, 6.5, 7.4], "optB88-vdW": [3.4, 5.0, 6.2], "RPBE": [2.5, 4.3, 5.6], "range": [2.6, 2.2, 1.8], "range_without_RPBE": [1.7, 1.5, 1.2]}}, "backward": {"rev-vdW-DF2_zero_point_change_to_the_top_eV": 0.0, "rev-vdW-DF2_prefactor_over_the_top_at_300_°C_per_s": "1.1e+13", "log10_rate_constant_per_s": {"rev-vdW-DF2": [5.0, 6.5, 7.5], "r²SCAN+rVV10": [4.7, 6.2, 7.2], "optB88-vdW": [5.0, 6.4, 7.4], "RPBE": [5.2, 6.6, 7.6], "range": [0.5, 0.4, 0.4], "range_without_RPBE": [0.3, 0.3, 0.3]}}}, "in_rev-vdW-DF2": {"apart": {"CH3N*": "N to 3 Rh", "CH2N*": "C to 1 Rh; N to 3 Rh", "H*": "H to 3 Rh"}, "along_the_path": {"before": {"eV_against_the_top_on_the_structures_mesh": -0.86, "parting_C1–H3_Å": 1.1, "bonded": "N to 3 Rh"}, "top": {"eV_against_the_top_on_the_structures_mesh": 0.0, "parting_C1–H3_Å": 1.52, "bonded": "C to 1 Rh; H to 1 Rh; N to 3 Rh"}, "after": {"eV_against_the_top_on_the_structures_mesh": -0.66, "parting_C1–H3_Å": 2.68, "bonded": "C to 1 Rh; H to 3 Rh; N to 3 Rh"}}, "at_the_top": {"bonds_to_the_slab_Å": {"C1–Rh(s)": [2.22], "H3–Rh(s)": [1.65], "N5–Rh(s)": [1.98, 1.98, 2.08]}, "own_bonds_Å": {"C1–H2": 1.1, "C1–H4": 1.1, "C1–N5": 1.38}, "bader_charge_e": -0.4, "bader_charges_e": {"C1": 0.37, "H2": 0.08, "H3": 0.01, "H4": 0.08, "N5": -0.93}, "work_function_eV": {"clean": 5.43, "with_it": 4.79}, "d_band_centre_of_the_bonded_atoms_when_clean_eV": -1.77, "largest_move_of_a_slab_atom_Å": 0.21, "wavenumbers_cm-1": "818i 171 261 292 401 452 458 886 1101 1109 1179 1414 1805 2966 3053", "structure_Å": "C1 0.00 0.00 2.27; H2 -0.56 -0.75 2.84; H3 -1.22 0.71 1.70; H4 0.37 0.86 2.84; N5 0.86 -0.50 1.30; Rh(s) -0.66 0.38 0.18; Rh(s) 0.80 -2.06 0.09; Rh(s) 2.18 0.34 0.09"}}, "run_times": ["a search for a fragment's poses with the learned potential PET-MAD (69 atoms): 186 s on 16 vCPUs (AMD EPYC).", "a search for a step's saddles with the learned potential PET-MAD (69 atoms): 1,455 s on 16 vCPUs (AMD EPYC).", "rev-vdW-DF2 search for a saddle and its ends in our DFT code, with the learned potential PET-MAD choosing the steps (69 atoms): 334 s on 16 vCPUs (AMD EPYC).", "rev-vdW-DF2 relaxation of a slab in our DFT code (64 atoms): 27 s on 16 vCPUs (AMD EPYC).", "rev-vdW-DF2 single point on a slab in our DFT code, with a search for lower electronic states, 3 runs (64 to 69 atoms): 21 to 331 s each on 16 vCPUs (AMD EPYC).", "r²SCAN+rVV10 single point on a slab in our DFT code, with a search for lower electronic states, 2 runs (64 to 69 atoms): 103 to 168 s each on 16 vCPUs (AMD EPYC).", "optB88-vdW single point on a slab in our DFT code, with a search for lower electronic states, 2 runs (64 to 69 atoms): 43 to 64 s each on 16 vCPUs (AMD EPYC).", "RPBE single point on a slab in our DFT code, with a search for lower electronic states, 2 runs (64 to 69 atoms): 26 to 48 s each on 16 vCPUs (AMD EPYC).", "searches for saddles and their ends with a learned potential, and not DFT (69 atoms): 15 s on one shared H100.", "rev-vdW-DF2 force constants of an adsorbate by finite differences in our DFT code (69 atoms): 470 s on 16 vCPUs (AMD EPYC)."]}